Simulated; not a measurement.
{"formula": "K4Ag3O6", "space_group": "C2/m", "property": "refractive index and optical absorption", "method": {"name": "r²SCAN by independent particles, moved to HSE06's gap, without excitons, local fields, phonons or spin–orbit coupling", "program": "dft", "known_error": "We have no test on magnets, and in our tests on 54 other crystals with direct gaps over 1.2 eV, it missed the refractive index measured below the gap by 3% on average."}, "notes": ["The onsets share the error of HSE06's gap. We have no test on such magnets, and in our tests on 44 magnetic insulators of 3d metals HSE06 missed the measured gap by 0.7 eV on average.", "The remaining notes are on the crystal's structure and ground state.", "r²SCAN can choose the wrong magnetic order, or give one to a crystal that really has none."], "caution": "Some of these results are doubtful; see the notes after them.", "values": {"refractive_index_at_long_wavelengths": 2.45, "electronic_permittivity": 6.02, "refractive_index_at_589_nm": 2.12, "refractive_index_at_589_nm_by_polarisation": {"at 6° from a": 1.82, "nearly perpendicular to the ab plane": 2.22, "along b": 2.28}, "birefringence_at_long_wavelengths": 1.324, "birefringence_at_589_nm": 0.467, "abbe_number": null, "onset_of_direct_absorption_at_1_per_μm_eV": 1.05, "onset_above_band_gap_eV": 0.01, "onset_of_direct_absorption_at_10_per_μm_eV": 1.05, "direct_absorption_at_589_nm_per_μm": 0, "efficiency_of_an_ideal_solar_cell_0.5_μm_thick_by_direct_absorption_percent": 19.5}, "structure": {"cell": {"a": 8.936, "b": 6.246, "c": 8.666, "beta": 93.32}, "sites": [["K", "4i", 0.3242, 0, 0.6261], ["K", "4i", 0.3554, 0, 0.0995], ["Ag", "2a", 0, 0, 0], ["Ag", "4i", 0.0467, 0, 0.3261], ["O", "4h", 0, 0.2087, 0.5], ["O", "8j", 0.0876, 0.2176, 0.1501]], "relaxed_in": "r²SCAN", "starting_structure": "a guess, made by putting other elements into another crystal's structure, and relaxing or resizing it with learned potentials"}, "ground_state": {"method": "r²SCAN", "program": "dft", "energy_above_hull_meV_per_atom": 7, "magnetic_order": "antiferromagnetic"}, "notes_on_the_results": {"notes": ["Every transition is moved up by 0.61 eV, which makes the least direct gap 1.05 eV, as in HSE06. That is also its band gap, to within 0.02 eV.", "The transition across r²SCAN's least direct gap is weak: its Kane energy 2|p|²/m is 0.22 eV, as a mean over polarisations. The first transition at that point whose mean Kane energy is 1 eV or more lies 2.14 eV higher. But absorption is strong just above that gap, so the transition across the least direct gap doesn't describe the edge.", "Some polarisation reaches 1 per μm at 1.05 eV, and at 1.19 eV all of them do, a spread of 0.14 eV. The first polarisation lies at 7° from c and the last along b, 90° apart.", "Up to 8 eV, the mean ε₂, smoothed by 0.1 eV, has peaks of 7.3 at 3.4 eV, 6.6 at 4.0 eV and 2.6 at 6.3 eV.", "The mean index rises by 0.4912 from 656 to 486 nm, for an Abbe number of 2.3, which doesn't count, since the crystal absorbs at or near those wavelengths.", "Sunlight (AM1.5G) offers 46.1 mA/cm² above the band gap of 1.04 eV, of which a film 500 nm thick on a mirror, with no reflection at its front, absorbs 28.7. With only the radiative loss of a perfect absorber with that gap, a film's efficiency would be 19.5%. That is as uncertain as the absorption near the edge.", "The shift exceeds the gap that it corrects, so the strength of the absorption near the edge is uncertain. Where that absorption is strong, the index is uncertain too, even at long wavelengths. In a magnet one shift for all transitions is crude, and those within an ion's own shell, which colour many such crystals, are missing.", "The remaining notes are on the crystal's structure and ground state.", "In r²SCAN, a gap as narrow as this crystal's is often half the real one, or less."]}, "run_times": {"this_property": ["HSE06 single point with band energies (26 atoms, 16 k-points, bands at 5 k-points, spin-polarised): 71 s on 16 vCPUs (Intel Xeon).", "r²SCAN single point with independent-particle optics (26 atoms, 96 k-points, 224 bands, k·p interpolation between the k-points, spin-polarised): 2.4 min on 16 vCPUs (Intel Xeon).", "r²SCAN single point with independent-particle optics (26 atoms, 96 k-points, 1 k-point for the optics, 31 empty bands, spin-polarised): 47 s on 16 vCPUs (Intel Xeon).", "Together these used 70 vCPU-minutes."]}}